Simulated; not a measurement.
{"formula": "CaBi2O5", "space_group": "Pbca", "property": "relaxed structure and formation energy", "method": {"name": "r²SCAN", "program": "dft", "known_error": "On oxides and halides in our tests, it missed measured formation enthalpies by 0.07 eV per atom and volumes by 1% on average. Its competing phases and elements may have used any of our builds. Put on one zero, their energies agreed within 0.13 meV per atom in nine of ten, but about one magnetic run in fifty ended in another state."}, "notes": ["The values with spin–orbit coupling rest on a further run, with no atom moved. All the others leave it out. In our tests on four compounds of Pb, formation energies lay 0.12 eV per atom below measured enthalpies on average without the coupling, and 0.03 below with it.", "The hull is built from a list of measured and predicted phases of these elements, in the same method. Most of those were relaxed by a learned potential and then loosely by DFT, which in a few left the potential's cell as it was.", "Without spin–orbit coupling, which lowers free atoms of Tl, Pb, Bi and Po, the cohesive energy is too high.", "A label such as Bi1 counts that element's sites, in the structure's order.", "The formation energy is relative to fcc Ca, rhombohedral Bi and O₂ molecules."], "caution": "Some of these results are doubtful; see the notes after them.", "structure": {"cell": {"a": 5.641, "b": 16.486, "c": 10.571}, "sites": [["Ca", "8c", 0.0061, 0.0918, 0.1449], ["Bi", "8c", 0.0255, 0.7606, 0.147], ["Bi", "8c", 0.0543, 0.5613, 0.8767], ["O", "8c", 0.0915, 0.1707, 0.6915], ["O", "8c", 0.219, 0.0049, 0.7309], ["O", "8c", 0.1579, 0.0544, 0.4594], ["O", "8c", 0.2516, 0.6851, 0.2688], ["O", "8c", 0.3192, 0.6258, 0.9592]], "relaxed_in": "r²SCAN", "before_relaxation": {"source": "a calculated one from the Materials Project", "space_group": "Pbca", "cell": {"a": 5.647, "b": 16.489, "c": 10.841}, "sites": [["Ca", "8c", 0.0362, 0.0737, 0.1346], ["Bi", "8c", 0.0297, 0.7414, 0.1488], ["Bi", "8c", 0.036, 0.5742, 0.8812], ["O", "8c", 0.1164, 0.1834, 0.6905], ["O", "8c", 0.2131, 0.0182, 0.7549], ["O", "8c", 0.225, 0.0281, 0.4951], ["O", "8c", 0.2372, 0.6645, 0.2733], ["O", "8c", 0.2393, 0.649, 0.9949]]}}, "values": {"formation_energy_eV_per_atom": -1.673, "energy_above_hull_meV_per_atom": 8, "cohesive_energy_eV_per_atom": 4.28, "band_gap_eV": 1.03, "gap_is_direct": true, "least_direct_gap_eV": 1.03, "density_g_per_cm3": 7.27, "volume_Å3_per_atom": 15.36, "magnetic_order": "none", "formation_energy_with_spin_orbit_eV_per_atom": -1.561, "band_gap_with_spin_orbit_eV": 1.05, "least_direct_gap_with_spin_orbit_eV": 1.05, "dimensions_of_bonding": 3, "is_polar": false, "nearest_neighbours_Å": {"Bi–O": 2.03, "Ca–O": 2.27}, "neighbours": {"Ca": "6 O at 2.27 to 2.44 Å", "Bi1": "5 O (3 at 2.15 to 2.20 and 2 at 2.47 to 2.48 Å)", "Bi2": "6 O at 2.03 to 2.21 Å [BiO₆ octahedron, angles 76 to 110°]", "O1": "3 Bi (1 at 2.11, 1 at 2.15 and 1 at 2.48 Å, the nearest two 127° apart)", "O2 and O4": "2 Bi at 2.13 to 2.21 Å and 2 Ca at 2.31 to 2.44 Å", "O3": "2 Bi at 2.11 and 2.18 Å and 1 Ca at 2.33 Å", "O5": "2 Bi at 2.03 and 2.47 Å and 1 Ca at 2.27 Å"}, "shortest_distances_of_other_pairs_Å": {"Bi–Bi": 3.35, "Ca–Bi": 3.53, "Ca–Ca": 3.59}, "lowest_mixture_of_other_formulas": [{"formula": "Bi4O7", "space_group": "P-1", "share_of_atoms": 0.344, "formation_energy_eV_per_atom": -1.197, "structure_is_from": "the Materials Project"}, {"formula": "Ca2Bi2O7", "space_group": "Imma", "share_of_atoms": 0.344, "formation_energy_eV_per_atom": -1.86, "structure_is_by_analogy": true}, {"formula": "CaBiO3", "space_group": "R3", "share_of_atoms": 0.312, "formation_energy_eV_per_atom": -2.016, "structure_is_from": "OQMD"}], "energy_above_that_mixture_meV_per_atom": 8}, "notes_on_the_results": {"notes": ["DFT reaches this structure both by itself and after a learned potential has taken the relaxation's first steps. No distortion of lower symmetry was looked for, except any that an order of spins or orbitals brings, so the crystal may be unstable against one.", "The crystal's relaxation moved far from the starting structure.", "Through its 6 O, Ca shares edges with 2 Ca and 3 Bi, and corners with 6 Bi. Through its 5 O, Bi1 shares edges with 1 Ca and 2 Bi, and corners with 3 Ca and 3 Bi (Bi–O–Bi 123 to 132°). Through its 6 O, Bi2 shares edges with 2 Ca and 1 Bi, and corners with 3 Ca and 5 Bi (Bi–O–Bi 123 to 132°).", "No moments survive from a start with parallel spins.", "The band gap is direct, at Γ.", "At its size, the gap in r²SCAN is typically 20 to 40% too narrow, by our tests, and can be under half the real one."]}, "run_times": {"relaxation_and_ground_state": ["The learned potential PET-MAD, first guess at the structure, which DFT may not use (64 atoms): 19 s on 4 vCPUs (AMD EPYC).", "r²SCAN single point, 3 runs (64 atoms): from 29 s to 44 s (both of those: 12 k-points, spin-polarised) on 16 vCPUs (AMD EPYC), summing to 1.7 min.", "r²SCAN single point (64 atoms, 6 k-points): 36 s on 4 vCPUs (AMD EPYC).", "r²SCAN relaxation, 2 runs (64 atoms): 50 s (12 k-points, 13 steps) and 96 s (30 k-points, 11 steps) on 16 vCPUs (AMD EPYC).", "r²SCAN single point with band energies, 2 runs (64 atoms, 12 k-points): 19 s (bands at 4 k-points) and 42 s (bands at 39 k-points) on 16 vCPUs (AMD EPYC).", "r²SCAN+SOC single point with band energies, 2 runs (64 atoms, 6 k-points, bands at 10 k-points): 77 to 88 s each on 16 vCPUs (AMD EPYC).", "Together these used 2.2 vCPU-hours."]}}